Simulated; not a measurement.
{"formula": "W", "space_group": "Pm-3n", "property": "dilute substitutional solute", "of": {"solute": "Si"}, "method": {"name": "r²SCAN supercell, relaxed in a fixed cell and corrected for its strain", "program": "dft", "known_error": "In pure non-magnetic metals, plain r²SCAN missed 22 measured heats of solution by 0.13 eV on average and up to 0.5, 32 changes of volume by 0.6 Å³ and up to 3.8, with transition metals' the worst, and 18 bindings with a vacancy by 0.07 eV and up to 0.2, and all three heats at saturation were 0.3 to 0.7 eV too high."}, "notes": ["One atom of Si took the place of one of W in a supercell of 64 atoms that repeats every 10.1 Å, and the atoms were relaxed in the fixed cell. Each of two unlike sites was calculated.", "No site between the atoms was calculated. Each relaxation kept its starting symmetry, so a lower form with less would have been missed. Zero-point motion and the entropy of vibrations are left out.", "An element's sites are numbered in the order in which the structure lists them.", "The values leave out spin–orbit coupling.", "The remaining notes are on the crystal's structure and ground state.", "A real form can lie above another if it is made at high pressure or temperature. DFT can also misrank two forms, as r²SCAN puts rutile above anatase, and hcp Co above bcc."], "values": {"replaces": "W", "site": ["W", "2a", 0, 0, 0], "heat_of_solution_from_its_element_eV": 0.14, "the_same_with_the_replaced_atom_put_in_its_reference_form_eV": 0.03, "heat_of_solution_at_saturation_eV": null, "change_of_volume_Å3_per_solute_atom": -4.6, "strongest_binding_with_a_neighbouring_vacancy_eV": 0.34}, "structure": {"cell": {"a": 5.054}, "sites": [["W", "2a", 0, 0, 0], ["W", "6c", 0.25, 0, 0.5]], "relaxed_in": "r²SCAN", "starting_structure": "a calculated one from the Open Quantum Materials Database"}, "ground_state": {"method": "r²SCAN", "program": "dft", "energy_above_hull_meV_per_atom": 111, "magnetic_order": "none"}, "notes_on_the_results": {"notes": ["Its heat of solution on W1 is 0.03 eV, counted from Si (space group Fd-3m). It would be 0.42 eV on W2. At saturation the heat on W1 is 0.51 eV, with a chemical potential, counted from the element at 0 K, of −0.47 eV for Si, in equilibrium with solid W₂Si from OQMD. That heat depends on how stable solid W₂Si really is, for which only a predicted structure was used. The higher that is, the less dissolves. The heats in these notes put the replaced atom in its element's reference form, which by this method lies 110 meV per atom below the host. That lowers them by as much, or by more where a compound sets one. The heat at saturation isn't settled for this form of the host, and is only for information.", "Relaxing moves the nearest atoms: 12 W by 0.03 Å inwards on average. By the cell's stress and the host's bulk modulus, each atom of Si would shrink the crystal by 4.6 Å³, or 28% of a mean atom's volume. For the fixed cell's strain, 0.01 eV has been taken off its energy there. No moment was put on the solute.", "Its binding energy with a vacancy of W2 at 2.83 Å is 0.34 eV, so they attract. There the Si, which is on W1, moves 0.02 Å towards the empty site. That is counted from the solute and the vacancy in cells of their own, with every cell corrected for its strain.", "The remaining notes are on the crystal's structure and ground state.", "The crystal lies 111 meV per atom above another structure of this formula, a measured one (COD 9006486) in space group Im-3m."]}, "run_times": {"this_property": ["Choice of a supercell: 2 s on 16 vCPUs (AMD EPYC).", "r²SCAN single point, 3 runs (8 atoms, 1,024 k-points): 7 to 11 s each on 4 vCPUs (AMD EPYC), summing to 27 s.", "r²SCAN single point, 8 runs: from 32 s (64 atoms, 3×3×3 k-mesh, spin-polarised) to 4.8 min (63 atoms, 128 k-points) on 16 vCPUs (AMD EPYC), summing to 16 min.", "r²SCAN relaxation in a fixed cell, 8 runs (3×3×3 k-mesh): from 17 s (64 atoms, 3 steps) to 1.9 min (63 atoms, 5 steps) on 16 vCPUs (AMD EPYC), summing to 8.4 min.", "Together these used 6.5 vCPU-hours.", "Its runs, timed or not, include those on the perfect crystal, but not any shared ones behind its elements' energies and its competing phases."]}}